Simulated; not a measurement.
{"formula": "NiInGaF6", "space_group": "P312", "property": "piezoelectric response", "method": {"name": "r²SCAN+U (U = 2.4 eV on Ni), from the Berry phases and stresses of strained cells, the Born charges and the vibrations at Γ, at 0 K, with those charges from Berry phases, and with the electronic permittivity in HSE06, in its magnetic order", "program": "dft", "known_error": "In our tests of r²SCAN on three crystals like wurtzite, d₃₃ was 2 to 20% from the measured one, and a soft crystal's coefficients, or those whose electrons' and atoms' parts largely cancel, can be much further off; none of those tests was on a magnet."}, "notes": ["Perturbation theory here doesn't take r²SCAN with spin, so the electronic permittivity, on which k² and g rest in part, is HSE06's. In our tests HSE06's electronic permittivity was 5% below the measured one in MnO, and 7 to 25% below PBEsol+U's in four oxides.", "The coefficients are the independent ones of one domain, in Voigt's notation, with x along a and y in the plane of a and b. e is for a held strain, and d for a free crystal. Both change sign in the inverted crystal.", "The remaining notes are on the crystal's structure and ground state.", "In our tests on five chlorides and bromides, the gap in r²SCAN with a U was up to 1.5 eV too narrow. We have tested no fluoride, whose gap may be several eV too narrow.", "r²SCAN+U can choose the wrong magnetic order, or give one to a crystal that really has none."], "caution": "Some of these results are doubtful; see the notes after them.", "values": {"largest_longitudinal_e_C_per_m2": 0.0, "largest_longitudinal_d_pC_per_N": 0.2, "largest_shear_d_pC_per_N": 3.2, "size_of_hydrostatic_d_pC_per_N": 0.0, "largest_longitudinal_g_mV_m_per_N": 2.5, "largest_thickness_coupling_k2_percent": 0.0, "largest_shear_thickness_coupling_k2_percent": 0.0, "largest_clamped_film_e31f_C_per_m2": 0.03, "largest_harvesting_figure_GPa": 0.02, "e_C_per_m2": {"e14": -0.03, "e22": 0.0}, "d_pC_per_N": {"d14": -3.1, "d22": 0.2}, "elastic_constants_GPa": {"C11": 85.5, "C12": 44.9, "C13": 27.5, "C33": 47.0, "C44": 10.2, "C15": 3.6}}, "structure": {"cell": {"a": 5.212, "c": 6.013}, "sites": [["Ni", "1a", 0, 0, 0], ["In", "1d", "1/3", "2/3", 0.5], ["Ga", "1e", "2/3", "1/3", 0], ["F", "6l", 0.3492, 0.0475, 0.8231]], "relaxed_in": "r²SCAN+U (U = 2.4 eV on Ni)", "starting_structure": "a calculated one from the Alexandria database"}, "ground_state": {"method": "r²SCAN+U", "program": "dft", "energy_above_hull_meV_per_atom": 99, "magnetic_order": "ferromagnetic", "kind_of_order_is_decided_in_this_method": false}, "notes_on_the_results": {"notes": ["The longitudinal e is largest in size along the lattice's [1 −1 0], at 0.00 C/m². Of that, 0.00 comes from the electrons with the atoms held, and 0.00 from the atoms' shifts.", "A plate's most nearly longitudinal thickness vibration has a coupling k² of under 0.1%, however the plate is cut. A shear thickness vibration's k² is under 0.1% in any cut.", "In a film that its substrate holds in the plane, the transverse coefficient e₃₁,f, which is the charge on its faces for a stretch in the plane, is up to 0.03 C/m² in size, with the film's normal along the lattice's [1 −1 0]. The harvesting figure e₃₁,f²/ε is under 0.1 GPa.", "In size, the largest longitudinal d is 0.2 pC/N, along the lattice's [1 −1 0]. The largest voltage coefficient g of a plate with electrodes on its faces, which is d over the free crystal's permittivity, both along its normal, is 2.5 mV m/N, along the lattice's [1 −1 0]. The largest shear coefficient of any cut is 3.2 pC/N in size, with the field along the lattice's [1 −1 0], and the shear in the plane normal to the field. The crystal isn't polar, so an equal pressure on all sides gives no polarisation.", "No total e here reaches 0.1 C/m², and two programs' values can differ by 0.02 C/m², so e and the figures that follow from it are rough.", "For comparison, the crystal was relaxed again and calculated wholly in PBEsol, with a U of 6.2 eV on Ni. Its volume there is 0.5% smaller. Its gap on the k-mesh is then 3.15 eV. That gives a largest longitudinal e of 0.01 C/m² and d of 0.5 pC/N. That relaxation, and any run in PBEsol with phonons or Berry phases, count in this record's times, but not in its values.", "The remaining notes are on the crystal's structure and ground state.", "The lowest calculated mixture of competing phases rests on the fitted energy of Ni, with which that metal's compounds are usually off by 0.1 eV for each of its atoms, and seldom by over 0.3. Alloys and other metal-rich compounds of Ni are left out in r²SCAN+U, and one of them might lower the mixture.", "The magnetic order is undecided, since the lowest states are too close to rank with confidence.", "The gap depends on the order: in r²SCAN+U and on the same k-points, another state, with opposed spins and no net moment, has a gap that is 0.16 eV wider."]}, "run_times": {"this_property": ["r²SCAN+U finite-difference Γ-point phonons with their ground state (9 atoms, 81 k-points, spin-polarised): 68 s on 16 vCPUs (Intel Xeon).", "r²SCAN+U single point with Berry-phase polarisation, 15 runs (9 atoms, 100 k-points, spin-polarised): 18 to 67 s each on 4 vCPUs (Intel Xeon), summing to 12 min.", "HSE06 single point (9 atoms, 3×3×3 k-mesh, spin-polarised): 17 s on 16 vCPUs (Intel Xeon).", "HSE06 DFPT permittivity and Born charges with their ground state (9 atoms, 3×3×3 k-mesh, further k-points of its own for the field's response, spin-polarised): 96 s on 16 vCPUs (AMD EPYC).", "PBEsol+U single point (9 atoms, 81 k-points, spin-polarised): 10 s on 4 vCPUs (AMD EPYC).", "PBEsol+U relaxation (9 atoms, 81 k-points, spin-polarised, 7 steps): 18 s on 4 vCPUs (AMD EPYC).", "PBEsol+U relaxation (9 atoms, 7×7×7 k-mesh, spin-polarised, 2 steps): 9 s on 16 vCPUs (AMD EPYC).", "PBEsol+U single point with band energies, 3 runs (9 atoms, 7×7×7 k-mesh, spin-polarised): from 18 s (bands at 28 k-points) to 29 s (bands at 63 k-points) on 4 vCPUs (AMD EPYC), summing to 73 s.", "PBEsol+U DFPT Γ-point phonons, permittivity and Born charges with their ground state (9 atoms, 81 k-points, further k-points of its own for the field's response, spin-polarised): 58 s on 16 vCPUs (Intel Xeon).", "PBEsol+U single point with Berry-phase polarisation, 5 runs (9 atoms, 5×5×5 k-mesh, spin-polarised): 10 to 38 s each on 4 vCPUs (Intel Xeon), summing to 1.8 min.", "Together these used 2.1 vCPU-hours."]}}